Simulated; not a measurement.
{"material": "amorphous Mg₀.₆La₀.₄O₁.₂ on monolayer MoS₂", "family": "amorphous insulators on monolayer channels", "design": {"channel": "MoS2", "host": "Mg", "guest": "La", "share": 0.4, "nitrogen": 0}, "what": "one cell of amorphous Mg₀.₆La₀.₄O₁.₂", "formula": "La20Mg30O60", "method": "Quenched from the melt with the learned potential PET-MAD, which also gave the vibrations, and relaxed with its cell in r²SCAN (our DFT code). The gap with vibrations is from one snapshot, so its difference from the gap at rest is noisy. A gap is at Γ. It passes over one filled level for every 20 anions, and up to as many empty ones that are spread over fewer than ten atoms. The optical permittivity is from r²SCAN in VASP.", "check_against_measurements": {"summary": "This method failed its check, against 20 barriers for holes by photoemission on MoS₂ and WS₂ of one or more layers. A change of insulator was 1.31 eV off (root mean square), where 0.5 was allowed and predicting no change gives 1.28. The values were 1.0 eV off, and the worst, one each of TiO₂ and ZnO, 2.5 eV. Three changes of channel on silica were 0.95 eV off, against 0.57. Six conduction edges by internal photoemission were from 0.4 eV too low to 1.4 eV too high. These figures are from before hydrogen was tethered to the anions in the melt. The channel's gap, which the barrier for electrons subtracts, is unchecked, as are the density, the permittivity and the bonds.", "properties": {}}, "caveats": ["By our own rule, a cell is partly crystallised if its cations' strongest Bragg peak is over half a perfect crystal's. Glassy ones have 0.15 to 0.4 of it, and some lie between.", "The hybrid's gaps of these glasses can miss those of real films by about 2 eV either way. Silica's is 9.9 eV against a measured 8.9 (Afanas'ev and Stesmans, 2000)."], "quench_ps": 14.1, "partly_crystallised": false, "density_g_cm3": 4.696, "optical_permittivity_zz": 3.578, "gap_ev": {"r2scan": 3.791, "hse06": 4.745, "dielectric_dependent_pbe0": 5.739, "dielectric_dependent_pbe0_with_vibrations": 5.481}, "cations": {"La": {"anions_around": 6.55, "median_bond_angstrom": 2.474}, "Mg": {"anions_around": 4.267, "median_bond_angstrom": 1.998}}, "largest_force_left_ev_angstrom": 0.027, "structure_from_learned_potential": {"lattice_angstrom": [[11.641, 0.0, 0.0], [0.0, 11.641, 0.0], [0.0, 0.0, 11.641]], "sites_fractional": [["O", 0.4768, 0.0966, 0.3536], ["Mg", 0.1128, 0.8802, 0.3004], ["O", 0.2472, 0.5795, 0.8936], ["O", 0.5283, 0.2905, 0.1439], ["O", 0.3729, 0.0057, 0.5785], ["Mg", 0.2923, 0.4233, 0.4407], ["Mg", 0.9386, 0.0826, 0.3094], ["Mg", 0.8581, 0.1162, 0.5941], ["Mg", 0.188, 0.1006, 0.1908], ["O", 0.0615, 0.8702, 0.1328], ["La", 0.868, 0.8779, 0.0788], ["O", 0.6934, 0.203, 0.9584], ["O", 0.0365, 0.1659, 0.199], ["O", 0.2282, 0.3478, 0.9757], ["O", 0.0322, 0.4987, 0.7619], ["Mg", 0.5734, 0.4756, 0.4598], ["La", 0.3671, 0.3294, 0.6857], ["O", 0.352, 0.8957, 0.809], ["Mg", 0.3783, 0.2346, 0.3445], ["O", 0.3868, 0.7865, 0.4405], ["La", 0.3765, 0.2032, 0.0129], ["La", 0.1015, 0.6874, 0.0599], ["La", 0.6174, 0.7481, 0.3963], ["O", 0.5391, 0.5876, 0.3042], ["O", 0.4459, 0.5415, 0.0775], ["O", 0.6987, 0.9711, 0.0928], ["Mg", 0.5667, 0.5514, 0.7082], ["La", 0.1596, 0.1067, 0.5556], ["O", 0.2285, 0.7523, 0.6529], ["O", 0.4468, 0.389, 0.3744], ["Mg", 0.3568, 0.4641, 0.9577], ["La", 0.8581, 0.5182, 0.8938], ["O", 0.7402, 0.7592, 0.2259], ["O", 0.7937, 0.1605, 0.2615], ["O", 0.1166, 0.9216, 0.4816], ["Mg", 0.0957, 0.4376, 0.616], ["O", 0.2975, 0.7771, 0.0899], ["La", 0.8568, 0.3085, 0.402], ["O", 0.2573, 0.4809, 0.6011], ["O", 0.0977, 0.2775, 0.6803], ["La", 0.5637, 0.0859, 0.5342], ["O", 0.8314, 0.7631, 0.4841], ["O", 0.0432, 0.5068, 0.0437], ["O", 0.5457, 0.3984, 0.6292], ["Mg", 0.2184, 0.79, 0.4943], ["La", 0.121, 0.3665, 0.172], ["La", 0.1235, 0.1787, 0.8656], ["La", 0.6785, 0.2777, 0.7418], ["O", 0.6152, 0.6243, 0.5594], ["O", 0.1017, 0.022, 0.7407], ["O", 0.741, 0.4697, 0.4041], ["Mg", 0.748, 0.841, 0.634], ["O", 0.895, 0.6968, 0.9822], ["La", 0.8776, 0.2144, 0.0634], ["Mg", 0.8778, 0.7696, 0.3238], ["O", 0.9993, 0.4839, 0.4845], ["O", 0.7101, 0.4649, 0.0489], ["Mg", 0.5953, 0.5805, 0.0007], ["Mg", 0.4917, 0.4421, 0.2185], ["O", 0.2087, 0.4876, 0.3076], ["O", 0.9751, 0.3212, 0.9206], ["Mg", 0.1085, 0.951, 0.9953], ["Mg", 0.3522, 0.9376, 0.1262], ["Mg", 0.0777, 0.5818, 0.3632], ["La", 0.6074, 0.1116, 0.2003], ["O", 0.6145, 0.8479, 0.7545], ["O", 0.8699, 0.9573, 0.6368], ["O", 0.8144, 0.4187, 0.7131], ["O", 0.5933, 0.7521, 0.9919], ["O", 0.4263, 0.6325, 0.748], ["Mg", 0.919, 0.0174, 0.7975], ["O", 0.8302, 0.7046, 0.7328], ["La", 0.8, 0.5385, 0.2144], ["Mg", 0.9486, 0.322, 0.7503], ["O", 0.5448, 0.1151, 0.7393], ["O", 0.9754, 0.0563, 0.9651], ["Mg", 0.7023, 0.7426, 0.85], ["O", 0.4773, 0.3597, 0.8909], ["O", 0.2838, 0.2369, 0.2036], ["O", 0.2579, 0.9719, 0.2702], ["Mg", 0.1851, 0.8741, 0.758], ["Mg", 0.9372, 0.7771, 0.836], ["O", 0.9675, 0.1397, 0.4682], ["O", 0.9117, 0.3755, 0.2202], ["La", 0.3938, 0.7387, 0.9229], ["O", 0.9606, 0.642, 0.2575], ["Mg", 0.9501, 0.9033, 0.4994], ["O", 0.4839, 0.8599, 0.24], ["O", 0.2312, 0.0553, 0.0317], ["O", 0.4768, 0.0293, 0.044], ["O", 0.0911, 0.8192, 0.8885], ["O", 0.6608, 0.5756, 0.8457], ["Mg", 0.1181, 0.4577, 0.9023], ["La", 0.6288, 0.0004, 0.898], ["Mg", 0.6108, 0.8312, 0.1367], ["La", 0.8349, 0.5752, 0.5772], ["O", 0.1702, 0.7235, 0.3482], ["La", 0.4511, 0.8048, 0.636], ["O", 0.8643, 0.1733, 0.7503], ["Mg", 0.6062, 0.3388, 0.0049], ["O", 0.7257, 0.2055, 0.5456], ["O", 0.8171, 0.8987, 0.8794], ["Mg", 0.3921, 0.9454, 0.3687], ["Mg", 0.2592, 0.6047, 0.7196], ["La", 0.3539, 0.6796, 0.2619], ["O", 0.3112, 0.1771, 0.801], ["O", 0.2912, 0.257, 0.4943], ["Mg", 0.3872, 0.0448, 0.7436], ["O", 0.9406, 0.9196, 0.3252], ["O", 0.6178, 0.9012, 0.5243]]}, "structure_after_r2scan": {"lattice_angstrom": [[11.586, -0.002, 0.18], [-0.002, 11.89, 0.135], [0.18, 0.135, 11.47]], "sites_fractional": [["O", 0.4758, 0.0965, 0.3516], ["Mg", 0.1141, 0.8818, 0.297], ["O", 0.2448, 0.582, 0.9152], ["O", 0.5227, 0.2926, 0.1547], ["O", 0.3718, 0.0064, 0.5896], ["Mg", 0.2876, 0.4242, 0.4359], ["Mg", 0.9355, 0.0851, 0.312], ["Mg", 0.8465, 0.1091, 0.595], ["Mg", 0.1901, 0.1006, 0.1884], ["O", 0.065, 0.8645, 0.1314], ["La", 0.8743, 0.873, 0.0708], ["O", 0.6905, 0.2033, 0.9746], ["O", 0.0373, 0.1632, 0.1947], ["O", 0.2297, 0.3481, 0.9767], ["O", 0.0602, 0.5292, 0.7676], ["Mg", 0.5679, 0.4831, 0.4585], ["La", 0.3608, 0.3302, 0.6708], ["O", 0.3498, 0.8924, 0.8169], ["Mg", 0.3855, 0.2379, 0.3384], ["O", 0.3852, 0.7955, 0.4426], ["La", 0.3835, 0.2079, 0.0101], ["La", 0.1046, 0.6836, 0.055], ["La", 0.6171, 0.7462, 0.3925], ["O", 0.5204, 0.5926, 0.3129], ["O", 0.4532, 0.5379, 0.0749], ["O", 0.7042, 0.9676, 0.0896], ["Mg", 0.5581, 0.5513, 0.7104], ["La", 0.154, 0.1097, 0.5551], ["O", 0.2246, 0.7545, 0.6584], ["O", 0.4471, 0.3881, 0.3807], ["Mg", 0.3614, 0.4651, 0.957], ["La", 0.8635, 0.517, 0.8799], ["O", 0.7468, 0.7557, 0.2228], ["O", 0.7885, 0.1602, 0.2633], ["O", 0.1169, 0.929, 0.4826], ["Mg", 0.0884, 0.4426, 0.6234], ["O", 0.2993, 0.7794, 0.0867], ["La", 0.8392, 0.309, 0.4061], ["O", 0.2538, 0.4806, 0.5987], ["O", 0.0929, 0.2808, 0.6831], ["La", 0.5592, 0.0776, 0.5344], ["O", 0.8335, 0.7615, 0.4822], ["O", 0.0306, 0.5035, 0.0523], ["O", 0.5458, 0.4032, 0.6295], ["Mg", 0.2167, 0.799, 0.499], ["La", 0.1222, 0.3636, 0.1791], ["La", 0.1271, 0.1807, 0.8714], ["La", 0.6649, 0.2807, 0.7443], ["O", 0.61, 0.6273, 0.5601], ["O", 0.1052, 0.0257, 0.7443], ["O", 0.7385, 0.4791, 0.3961], ["Mg", 0.7466, 0.8377, 0.6301], ["O", 0.8917, 0.6875, 0.9794], ["La", 0.8778, 0.2127, 0.0646], ["Mg", 0.8829, 0.772, 0.3196], ["O", 0.9981, 0.4929, 0.4882], ["O", 0.7198, 0.4623, 0.0462], ["Mg", 0.6051, 0.5783, 0.0035], ["Mg", 0.4881, 0.4479, 0.2228], ["O", 0.2114, 0.4951, 0.3015], ["O", 0.9755, 0.3235, 0.9136], ["Mg", 0.1128, 0.9508, 0.9947], ["Mg", 0.3535, 0.9386, 0.114], ["Mg", 0.0819, 0.5876, 0.367], ["La", 0.6084, 0.1089, 0.1915], ["O", 0.6123, 0.8443, 0.7566], ["O", 0.8694, 0.9532, 0.6346], ["O", 0.826, 0.4083, 0.7057], ["O", 0.6001, 0.7453, 0.9948], ["O", 0.4144, 0.6262, 0.7506], ["Mg", 0.9267, 0.0108, 0.7973], ["O", 0.8327, 0.7001, 0.7284], ["La", 0.8306, 0.5395, 0.1951], ["Mg", 0.9365, 0.2937, 0.7498], ["O", 0.5467, 0.1134, 0.7435], ["O", 0.9752, 0.0538, 0.967], ["Mg", 0.7045, 0.7389, 0.8487], ["O", 0.4858, 0.3586, 0.8941], ["O", 0.2816, 0.236, 0.205], ["O", 0.2598, 0.9705, 0.263], ["Mg", 0.1871, 0.8771, 0.7601], ["Mg", 0.9397, 0.7702, 0.829], ["O", 0.9611, 0.1475, 0.4698], ["O", 0.9172, 0.3684, 0.228], ["La", 0.4041, 0.7315, 0.9241], ["O", 0.974, 0.6506, 0.2535], ["Mg", 0.9511, 0.8988, 0.4984], ["O", 0.4882, 0.8623, 0.2353], ["O", 0.2328, 0.0585, 0.0262], ["O", 0.4803, 0.033, 0.0337], ["O", 0.0843, 0.8235, 0.8891], ["O", 0.6602, 0.5737, 0.8407], ["Mg", 0.1167, 0.4564, 0.9113], ["La", 0.6406, 0.0002, 0.8918], ["Mg", 0.6177, 0.8283, 0.1337], ["La", 0.8274, 0.5755, 0.5687], ["O", 0.1685, 0.7293, 0.3578], ["La", 0.4461, 0.8028, 0.6386], ["O", 0.848, 0.1565, 0.7567], ["Mg", 0.6097, 0.3423, 0.0153], ["O", 0.7155, 0.2034, 0.5506], ["O", 0.8218, 0.8909, 0.8741], ["Mg", 0.3943, 0.9469, 0.3593], ["Mg", 0.2355, 0.6042, 0.7299], ["La", 0.3497, 0.6886, 0.2662], ["O", 0.3143, 0.183, 0.7989], ["O", 0.2859, 0.2566, 0.4902], ["Mg", 0.3861, 0.0438, 0.7557], ["O", 0.9414, 0.9232, 0.3257], ["O", 0.6182, 0.8978, 0.5196]]}, "run_times": ["r²SCAN and HSE06 on the channel in our DFT code, 2 runs (3 to 12 atoms): 8 to 30 s each on 16 vCPUs (AMD EPYC, Intel Xeon).", "melt, quench and vibrations of the glass with PET-MAD, 6 runs (110 atoms): 2,169 to 2,348 s each on 4 vCPUs (AMD EPYC).", "r²SCAN relaxation of the glass in our DFT code, 6 runs (110 atoms): 108 to 551 s each on 16 vCPUs (AMD EPYC).", "levels of the glass in our DFT code, once with HSE06 and twice with dielectric-dependent PBE0, 6 runs (110 atoms): 311 to 497 s each on 16 vCPUs (AMD EPYC).", "melt and quench of the film with PET-MAD, 16 runs (133 atoms): 768 to 2,721 s each on 4 vCPUs (AMD EPYC, Intel Xeon).", "relaxation of the sheet on the film with PET-MAD and D3, 16 runs (169 atoms): 259 to 857 s each on 4 vCPUs (AMD EPYC, Intel Xeon).", "r²SCAN+rVV10 relaxation of the stack in our DFT code, 16 runs (169 atoms): 80 to 221 s each on 16 vCPUs (AMD EPYC, Intel Xeon)."]}